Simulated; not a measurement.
{"formula": "C32H28Co3N6O10", "space_group": "P-1", "property": "electric field gradients and quadrupole couplings", "method": {"name": "r²SCAN+rVV10", "program": "dft", "known_error": "In our tests on 74 crystals, none a known magnet or with a U, 83 quadrupole couplings lay typically 10% from the measured ones, but small ones can be far off, and in four salts with nearly degenerate d orbitals Fe's Mössbauer splittings were mostly 1.6 to 3 times too large."}, "notes": ["The gradients are for atoms at rest. Vzz is the tensor's principal value of largest size. A coupling is the size of eQVzz/h, for the isotope's tabulated quadrupole moment Q (Stone, IAEA, INDC(NDS)-0833, 2021). A site's number counts its element's sites in the structure's order.", "The gradients are those of the magnetic state, whose order, uneven filling of the orbitals or slight distortion can give a site a gradient or an asymmetry that the structure's symmetry forbids. Where it makes a site's atoms differ, the largest is given. An NQR line leaves out the hyperfine field of that order, which would split it.", "Our tests had no ²H, and no ¹⁴N in a molecule. Where water or a CH₃, NH₃ or NH₄ group turns, a measured coupling is an average, and can be far smaller.", "The remaining notes are on the crystal's structure and ground state.", "Without a U, the gap in r²SCAN+rVV10 of a compound with moments on an open d shell can be several times too narrow.", "r²SCAN+rVV10 can choose the wrong magnetic order, or give one to a crystal that really has none."], "caution": "Some of these results are doubtful; see the notes after them.", "values": {"sites": {"N1": {"Vzz_1e21_V_per_m2": -7.8, "asymmetry": 0.29, "isotope": "14N", "quadrupole_coupling_size_MHz": 3.85, "highest_NQR_line_MHz": 3.16}, "N2": {"Vzz_1e21_V_per_m2": -5.06, "asymmetry": 0.54, "isotope": "14N", "quadrupole_coupling_size_MHz": 2.5, "highest_NQR_line_MHz": 2.21}, "N3": {"Vzz_1e21_V_per_m2": 4.45, "asymmetry": 0.93, "isotope": "14N", "quadrupole_coupling_size_MHz": 2.2, "highest_NQR_line_MHz": 2.16}, "H1": {"Vzz_1e21_V_per_m2": 2.81, "asymmetry": 0.07, "isotope": "2H", "quadrupole_coupling_size_MHz": 0.195, "highest_NQR_line_MHz": 0.149}, "H2": {"Vzz_1e21_V_per_m2": 2.77, "asymmetry": 0.03, "isotope": "2H", "quadrupole_coupling_size_MHz": 0.191, "highest_NQR_line_MHz": 0.145}, "H3": {"Vzz_1e21_V_per_m2": 2.7, "asymmetry": 0.04, "isotope": "2H", "quadrupole_coupling_size_MHz": 0.186, "highest_NQR_line_MHz": 0.141}, "H4": {"Vzz_1e21_V_per_m2": 2.89, "asymmetry": 0.07, "isotope": "2H", "quadrupole_coupling_size_MHz": 0.2, "highest_NQR_line_MHz": 0.153}, "H5": {"Vzz_1e21_V_per_m2": 2.81, "asymmetry": 0.06, "isotope": "2H", "quadrupole_coupling_size_MHz": 0.194, "highest_NQR_line_MHz": 0.148}, "H6": {"Vzz_1e21_V_per_m2": 2.88, "asymmetry": 0.03, "isotope": "2H", "quadrupole_coupling_size_MHz": 0.199, "highest_NQR_line_MHz": 0.151}, "H7": {"Vzz_1e21_V_per_m2": 2.67, "asymmetry": 0.06, "isotope": "2H", "quadrupole_coupling_size_MHz": 0.184, "highest_NQR_line_MHz": 0.141}, "H8": {"Vzz_1e21_V_per_m2": 2.91, "asymmetry": 0.07, "isotope": "2H", "quadrupole_coupling_size_MHz": 0.201, "highest_NQR_line_MHz": 0.154}, "H9": {"Vzz_1e21_V_per_m2": 2.72, "asymmetry": 0.04, "isotope": "2H", "quadrupole_coupling_size_MHz": 0.188, "highest_NQR_line_MHz": 0.143}, "H10": {"Vzz_1e21_V_per_m2": 4.1, "asymmetry": 0.06, "isotope": "2H", "quadrupole_coupling_size_MHz": 0.283, "highest_NQR_line_MHz": 0.217}, "H11": {"Vzz_1e21_V_per_m2": 2.66, "asymmetry": 0.17, "isotope": "2H", "quadrupole_coupling_size_MHz": 0.184, "highest_NQR_line_MHz": 0.146}, "H12": {"Vzz_1e21_V_per_m2": 2.81, "asymmetry": 0.08, "isotope": "2H", "quadrupole_coupling_size_MHz": 0.194, "highest_NQR_line_MHz": 0.149}, "H13": {"Vzz_1e21_V_per_m2": 2.85, "asymmetry": 0.04, "isotope": "2H", "quadrupole_coupling_size_MHz": 0.197, "highest_NQR_line_MHz": 0.15}, "H14": {"Vzz_1e21_V_per_m2": 2.86, "asymmetry": 0.07, "isotope": "2H", "quadrupole_coupling_size_MHz": 0.198, "highest_NQR_line_MHz": 0.152}, "Co1": {"Vzz_1e21_V_per_m2": -11.4, "asymmetry": 0.29, "Vzz_axis": "at 90° to its shortest bond (to O)", "isotope": "59Co", "quadrupole_coupling_size_MHz": 116, "highest_NQR_line_MHz": 24.6}, "Co2": {"Vzz_1e21_V_per_m2": 4.64, "asymmetry": 0.86, "Vzz_axis": "at 61° to its shortest bond (to O)", "isotope": "59Co", "quadrupole_coupling_size_MHz": 47.2, "highest_NQR_line_MHz": 9.31}, "C1": {"Vzz_1e21_V_per_m2": 3.71, "asymmetry": 0.49}, "C2": {"Vzz_1e21_V_per_m2": 0.59, "asymmetry": 0.54}, "C3": {"Vzz_1e21_V_per_m2": 3.0, "asymmetry": 0.75}, "C4": {"Vzz_1e21_V_per_m2": 2.47, "asymmetry": 0.14}, "C5": {"Vzz_1e21_V_per_m2": 3.3, "asymmetry": 0.03}, "C6": {"Vzz_1e21_V_per_m2": 2.68, "asymmetry": 0.22}, "C7": {"Vzz_1e21_V_per_m2": 1.36, "asymmetry": 0.77}, "C8": {"Vzz_1e21_V_per_m2": 3.06, "asymmetry": 0.79}, "C9": {"Vzz_1e21_V_per_m2": 2.46, "asymmetry": 0.13}, "C10": {"Vzz_1e21_V_per_m2": 3.3, "asymmetry": 0.32}, "C11": {"Vzz_1e21_V_per_m2": 3.19, "asymmetry": 0.05}, "C12": {"Vzz_1e21_V_per_m2": -2.45, "asymmetry": 0.65}, "C13": {"Vzz_1e21_V_per_m2": -2.32, "asymmetry": 0.26}, "C14": {"Vzz_1e21_V_per_m2": 3.44, "asymmetry": 0.33}, "C15": {"Vzz_1e21_V_per_m2": 2.33, "asymmetry": 0.3}, "C16": {"Vzz_1e21_V_per_m2": -2.62, "asymmetry": 0.08}, "O1": {"Vzz_1e21_V_per_m2": -13.4, "asymmetry": 0.42, "isotope": "17O", "quadrupole_coupling_size_MHz": 8.3, "highest_NQR_line_MHz": 2.41}, "O2": {"Vzz_1e21_V_per_m2": 10.6, "asymmetry": 0.92, "isotope": "17O", "quadrupole_coupling_size_MHz": 6.58, "highest_NQR_line_MHz": 1.76}, "O3": {"Vzz_1e21_V_per_m2": 10.6, "asymmetry": 0.67, "isotope": "17O", "quadrupole_coupling_size_MHz": 6.55, "highest_NQR_line_MHz": 1.83}, "O4": {"Vzz_1e21_V_per_m2": -13.5, "asymmetry": 0.33, "isotope": "17O", "quadrupole_coupling_size_MHz": 8.33, "highest_NQR_line_MHz": 2.45}, "O5": {"Vzz_1e21_V_per_m2": -9.5, "asymmetry": 0.99, "isotope": "17O", "quadrupole_coupling_size_MHz": 5.88, "highest_NQR_line_MHz": 1.56}}}, "structure": {"cell": {"a": 8.19, "b": 9.892, "c": 10.139, "alpha": 88.75, "beta": 88.26, "gamma": 69.53}, "sites": [["N", "2i", 0.143, 0.7756, 0.0306], ["N", "2i", 0.3534, 0.8978, 0.4352], ["N", "2i", 0.4784, 0.0343, 0.7076], ["H", "2i", -0.0087, 0.7125, 0.9049], ["H", "2i", 0.0327, 0.728, 0.5998], ["H", "2i", 0.0486, 0.1146, 0.4939], ["H", "2i", 0.036, 0.4797, 0.6658], ["H", "2i", 0.1418, 0.2365, 0.7751], ["H", "2i", 0.1517, 0.4477, 0.9409], ["H", "2i", 0.2356, 0.1915, 0.2507], ["H", "2i", 0.222, 0.5505, 0.5022], ["H", "2i", 0.2743, 0.2249, 0.4137], ["H", "2i", 0.2716, 0.0848, 0.995], ["H", "2i", 0.2636, 0.9078, 0.5114], ["H", "2i", 0.3075, 0.8197, 0.1586], ["H", "2i", 0.4686, 0.5598, 0.2161], ["H", "2i", 0.4815, 0.6169, 0.5578], ["Co", "1a", 0, 0, 0], ["Co", "2i", 0.3565, 0.9179, 0.8045], ["C", "2i", 0.0283, 0.9107, 0.7033], ["C", "2i", 0.053, 0.159, 0.3946], ["C", "2i", 0.0999, 0.6738, 0.9712], ["C", "2i", 0.1661, 0.4048, 0.6429], ["C", "2i", 0.1859, 0.5278, -0.0069], ["C", "2i", 0.2228, 0.2698, 0.7042], ["C", "2i", 0.235, 0.1528, 0.3523], ["C", "2i", 0.2743, 0.7335, 0.1157], ["C", "2i", 0.2722, 0.4459, 0.5508], ["C", "2i", 0.3185, 0.484, 0.0839], ["C", "2i", 0.3635, 0.5897, 0.1466], ["C", "2i", 0.3695, 0.0064, 0.3584], ["C", "2i", 0.3898, 0.1766, 0.6703], ["C", "2i", 0.4096, 0.3261, 0.1098], ["C", "2i", 0.4394, 0.3542, 0.5173], ["C", "2i", 0.4954, 0.2198, 0.5792], ["O", "2i", 0.0511, 0.0482, 0.1904], ["O", "2i", 0.1774, 0.9175, 0.6707], ["O", "2i", 0.2229, 0.0268, 0.9443], ["O", "2i", 0.3634, 0.2358, 0.0527], ["O", "2i", 0.4669, 0.7079, 0.8075]], "relaxed_in": "r²SCAN+rVV10", "starting_structure": "a measured one from the Crystallography Open Database"}, "ground_state": {"method": "r²SCAN+rVV10", "program": "dft", "energy_above_hull_meV_per_atom": 164, "magnetic_order": "ferrimagnetic", "kind_of_order_is_decided_in_this_method": false}, "notes_on_the_results": {"notes": ["By Löwdin's projections, Co1's d orbitals hold 7.25 electrons, and dxy + dx²−y² − (dxz + dyz)/2 − dz² is −0.50, with z along the axis of Vzz; Co2's d orbitals hold 7.30 electrons, and dxy + dx²−y² − (dxz + dyz)/2 − dz² is +0.07, with z along the axis of Vzz. These counts move charge from anions to cations, so they compare only between sites with like neighbours, and to about 0.03 electron. A positive imbalance makes Vzz more positive, but uneven p orbitals, which aren't counted, often outweigh it.", "Where the asymmetry is near 1, Vzz's sign and axis say little.", "The remaining notes are on the crystal's structure and ground state.", "The magnetic order is undecided, since the lowest states are too close to rank with confidence.", "The gap depends on the order: in r²SCAN+rVV10 and on the same k-points, another state, with opposed spins and no net moment, has a gap that is 0.06 eV wider."]}, "run_times": {"this_property": ["r²SCAN+rVV10 single point with electric field gradients (79 atoms, 60 k-points, spin-polarised): 3.8 min on 16 vCPUs (AMD EPYC).", "r²SCAN+rVV10 single point (79 atoms, 60 k-points, spin-polarised): 4.4 min on 16 vCPUs (AMD EPYC).", "Together these used 2.2 vCPU-hours."]}}